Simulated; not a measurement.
{"formula": "Hf3Zr3AlBi2", "space_group": "P-62m", "property": "Bader charges", "method": {"name": "r²SCAN, with Bader's analysis of the density", "program": "our DFT code", "known_error": "In our tests on over 100 crystals, our DFT code's and VASP's mean charges of an element differed by 0.01 e in the median, and by about 0.3 e at most, in perchlorates, where our DFT code's match a calculation with all the electrons."}, "notes": ["A Bader charge is not an oxidation state: in a salt it's usually smaller, and in an alloy it also counts how the atoms share the space.", "Our own script averages the atoms' charges, and gives any maximum of the density on a bond between two like atoms of a non-metal or metalloid to those atoms.", "Electrons between the atoms, as in an electride, count as an atom's unless the density has a maximum there.", "The values leave out spin–orbit coupling."], "structure": {"cell": {"a": 7.612, "c": 4.06}, "sites": [["Hf", "3f", 0.234, 0, 0], ["Zr", "3g", 0.6069, 0, 0.5], ["Al", "1b", 0, 0, 0.5], ["Bi", "2c", "1/3", "2/3", 0]], "relaxed_in": "r²SCAN", "starting_structure": "a calculated one from the Open Quantum Materials Database"}, "values": {"mean_charges_e": {"Hf": 0.68, "Zr": 0.99, "Al": -1.58, "Bi": -1.72}, "mean_basin_volumes_Å3": {"Hf": 19.5, "Zr": 19.1, "Al": 21.9, "Bi": 33.1}}, "ground_state": {"method": "r²SCAN", "program": "our DFT code", "energy_above_hull_meV_per_atom": 0, "magnetic_order": "none"}, "run_times": {"this_property": ["Our DFT code, r²SCAN single point with Bader charges (9 atoms, 588 k-points): 83 s on 4 vCPUs (AMD EPYC)."]}}